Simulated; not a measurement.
{"formula": "MgSO4", "space_group": "Cmcm", "property": "lattice thermal conductivity", "of": {"temperature_K": 300}, "method": {"name": "the phonons' Boltzmann equation with three-phonon, four-phonon and isotope scattering, and wave-like tunnelling between branches, on forces from r²SCAN", "program": "The DFT code, phono3py 4.13 and FourPhonon 1.3, with our own scripts for the force constants", "known_error": "In our test of r²SCAN near 300 K on 44 crystals that are bonded in three dimensions, it lay typically 13% above single crystals' measured values and 50% above polycrystals', and one in ten was off by a factor of 2."}, "notes": ["The conductivity is a mean over directions, for the perfect lattice as it is at 0 K, whether or not that survives to this temperature.", "The force constants were fitted to the forces in 118 randomly displaced supercells, with Born charges found by perturbation theory with r²SCAN.", "The strongest bonds set the cubic forces' share, which says little of a loosely held atom.", "The carriers' medians are weighted by the heat that each mode carries, and that of the free path needn't be the product of the other two. These medians follow whichever modes still carry the heat, so more scattering can raise them.", "Branches are counted from the lowest at each wavevector.", "The phonons' mesh has 630 wavevectors, and a listed mode's share of the heat is that of all its equivalent wavevectors together. The modes nearest Γ also stand for the longer waves that the mesh misses, so their shares, and those of the lowest frequencies, depend on the mesh.", "Tunnelling between branches is in the conductivity, and is left out of the shares of the heat and of the medians.", "The grains' walls are taken to scatter every phonon. The values by axis within one grain have the bulk crystal's tunnelling.", "An element's sites are numbered in the order in which the structure lists them.", "Wavevectors q are in the reciprocal axes of the conventional cell. After ≡ comes the shortest equivalent one.", "The remaining notes are on the crystal's structure and ground state.", "The gap in r²SCAN is typically 20 to 30% too narrow, by our tests."], "values": {"conductivity_W_per_m_K": 9.2, "conductivity_by_axis_W_per_m_K": {"a": 13, "b": 7.9, "c": 7.1}, "isotopically_pure_conductivity_W_per_m_K": 9.3, "conductivity_in_100_nm_grains_W_per_m_K": 7.0, "conductivity_by_axis_within_one_100_nm_grain_W_per_m_K": {"a": 10, "b": 5.4, "c": 5.7}, "frequency_below_which_heat_is_carried_in_100_nm_grains_cm-1": {"50%": 130, "90%": 241}, "percent_of_heat_by_the_lowest_three_branches_in_100_nm_grains": 58, "lattice_thermal_diffusivity_mm2_per_s": 3.9, "isochoric_heat_capacity_MJ_per_m3_K": 2.37, "heat_carriers": {"median_free_path_nm": 19, "median_speed_km_per_s": 3.7, "median_lifetime_ps": 5.1, "percent_of_heat_capacity_that_carries_half_the_heat": 2.9}, "frequency_below_which_heat_is_carried_cm-1": {"50%": 119, "90%": 226}, "percent_of_heat_by_frequency_cm-1": {"0 to 50": 13, "50 to 100": 27, "100 to 150": 27, "150 to 200": 16, "200 to 250": 9, "250 to 300": 2, "over 300": 5}, "percent_of_heat_by_branch": {"1": 23, "2": 20, "3": 24, "4": 6, "5": 6, "6": 4, "7 to 36": 17}, "modes_that_carry_the_most_heat": [{"branch": 3, "at": "q = (0, 1/5, 0)", "equivalent_wavevectors": 2, "frequency_cm-1": 58, "speed_km_per_s": 6.7, "lifetime_ps": 36, "percent_of_heat": 3.7}, {"branch": 2, "at": "q = (1/9, 1/5, 0)", "equivalent_wavevectors": 4, "frequency_cm-1": 49, "speed_km_per_s": 4.4, "lifetime_ps": 32, "percent_of_heat": 2.2}, {"branch": 3, "at": "q = (1/9, 0, 0)", "equivalent_wavevectors": 2, "frequency_cm-1": 62, "speed_km_per_s": 8.4, "lifetime_ps": 16, "percent_of_heat": 2.1}, {"branch": 1, "at": "q = (1/9, 0, 1/7)", "equivalent_wavevectors": 4, "frequency_cm-1": 42, "speed_km_per_s": 3.9, "lifetime_ps": 37, "percent_of_heat": 1.8}, {"branch": 3, "at": "q = (1/9, 1/5, 0)", "equivalent_wavevectors": 4, "frequency_cm-1": 81, "speed_km_per_s": 7.4, "lifetime_ps": 8.8, "percent_of_heat": 1.7}, {"branch": 3, "at": "q = (0, 0, 1/7)", "equivalent_wavevectors": 2, "frequency_cm-1": 44, "speed_km_per_s": 5.7, "lifetime_ps": 24, "percent_of_heat": 1.5}, {"branch": 1, "at": "q = (0, 1/5, 1/7)", "equivalent_wavevectors": 4, "frequency_cm-1": 43, "speed_km_per_s": 3.9, "lifetime_ps": 28, "percent_of_heat": 1.5}, {"branch": 2, "at": "q = (1/9, 1/5, 1/7)", "equivalent_wavevectors": 8, "frequency_cm-1": 59, "speed_km_per_s": 4.2, "lifetime_ps": 13, "percent_of_heat": 1.4}], "heat_capacity_weighted_anharmonic_linewidth_percent_of_frequency": 1.5, "cubic_forces_at_classical_thermal_displacements_percent_of_harmonic": 12, "four_phonon_percent_of_heat_carrying_phonons_scattering": 10, "tunnelling_percent_of_conductivity": 3}, "structure": {"cell": {"a": 5.184, "b": 7.899, "c": 6.464}, "sites": [["Mg", "4a", 0, 0, 0], ["S", "4c", 0, 0.351, 0.25], ["O", "8f", 0, 0.2493, 0.0621], ["O", "8g", 0.2346, 0.4622, 0.25]], "relaxed_in": "r²SCAN", "starting_structure": "a measured one from the Crystallography Open Database"}, "ground_state": {"method": "r²SCAN", "program": "dft", "energy_above_hull_meV_per_atom": 0, "magnetic_order": "none"}, "notes_on_the_results": {"notes": ["The conductivity would be 12% higher without four-phonon scattering, and 1% higher in the relaxation-time approximation.", "Our own correction for the longest sound waves, which phono3py's mesh samples poorly, gives 10% of the conductivity.", "Tunnelling isn't calculated again for the mean values without four-phonon scattering, with one isotope of each element and in grains, but is held at 0.29 W/(m K).", "By the fitted force constants, the lowest optical mode at Γ is 155 cm⁻¹, moving the atoms mostly along c, with 72% of its kinetic energy on O (68% on O1) and 28% on S; and the lowest mode of the waves that double the cell, at the zone-boundary point q = (1, 0, 0) ≡ (0, 1, 0), is 106 cm⁻¹, moving the atoms mostly along a, with 48% of its kinetic energy on O (48% on O2), 35% on Mg and 16% on S.", "A separate calculation of its harmonic spectrum, by frozen waves, found no imaginary mode at its own wavevectors."]}, "run_times": {"this_property": ["Drawing of randomly displaced supercells: 2 s on 4 vCPUs (AMD EPYC).", "r²SCAN single point, 102 runs: from 8 s (36 atoms, 6 k-points) to 20 s (60 atoms, 6 k-points) on 4 vCPUs (AMD EPYC), summing to 24 min.", "r²SCAN single point, 20 runs: from 7 s (60 atoms, 12 k-points) to 13 s (48 atoms, 12 k-points) on 16 vCPUs (AMD EPYC), summing to 3.2 min.", "r²SCAN DFPT permittivity and Born charges with their ground state (12 atoms, 72 k-points, further k-points of its own for the field's response): 6 s on 16 vCPUs (AMD EPYC).", "phono3py and FourPhonon, phonon Boltzmann transport with three-phonon scattering and randomly sampled four-phonon processes, after a fit of force constants to given forces (12 atoms, 630 three-phonon q-points): 3.4 min on 16 vCPUs (AMD EPYC).", "Together these used 3.4 vCPU-hours."]}}